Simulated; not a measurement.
{"formula": "Zn4Te3Se", "space_group": "P-43m", "property": "Seebeck coefficient against doping and temperature", "of": {"carriers": "electrons"}, "method": {"name": "Boltzmann equation at a constant relaxation time, on HSE06's bands with spin–orbit coupling, as our own script fitted them to its levels and r²SCAN's", "program": "The DFT code and BoltzTraP2 26.3.1"}, "notes": ["BoltzTraP2 interpolated the bands from 89 k-points that symmetry leaves distinct, and misses further points near the edges by about 1 meV.", "Each mass is that of one parabolic band with as many electrons and the same conductivity or Seebeck coefficient.", "While one sign of carrier conducts, the coefficient depends on how the relaxation time changes with energy, and not on its length. The second set of values has scattering in proportion to the density of states, which in doped crystals missed measurements by more, nearly always falling short, and sometimes had the wrong sign.", "Doping only moves the Fermi level in the static crystal's bands, which is crude at 10²¹ per cm³. Phonon drag and polarons are left out, and whether the crystal can be so doped or so heated isn't calculated.", "The remaining notes are on the crystal's structure and ground state.", "The gap in r²SCAN+rVV10 is typically 20 to 30% too narrow, by our tests.", "With spin–orbit coupling a gap in r²SCAN+rVV10 is usually too narrow, so it needn't be nearer the real one than the gap without."], "caution": "Some of these results are doubtful; see the notes after them.", "structure": {"cell": {"a": 5.974}, "sites": [["Zn", "4e", 0.2406, 0.2406, 0.2406], ["Te", "3c", 0, 0.5, 0.5], ["Se", "1a", 0, 0, 0]], "relaxed_in": "r²SCAN+rVV10", "starting_structure": "an ordered model of a disordered alloy, made by putting other elements into a structure from the Materials Project or the Crystallography Open Database and relaxing it with the learned potential PET-OMat"}, "values": {"net_doping_per_cm3": [1e+18, 1e+19, 1e+20, 1e+21], "seebeck_coefficient_microvolt_per_K": {"300 K": [-270, -129, -43, null], "600 K": [-396, -216, -83, null], "900 K": [-466, -276, -120, null]}, "seebeck_coefficient_with_scattering_by_density_of_states_microvolt_per_K": {"300 K": [-182, -47, -18, null], "600 K": [-292, -123, -37, null], "900 K": [-366, -183, -58, null]}, "conductivity_over_relaxation_time_1e18_per_ohm_m_s": {"300 K": [0.19, 1.6, 12, null], "600 K": [0.16, 1.5, 12, null], "900 K": [0.14, 1.3, 11, null]}, "undoped_seebeck_coefficient_microvolt_per_K": {"900 K": -515}, "undoped_seebeck_coefficient_with_scattering_by_density_of_states_microvolt_per_K": {"900 K": -943}, "undoped_conductivity_over_relaxation_time_1e18_per_ohm_m_s": {"900 K": 5.8e-05}, "undoped_carriers_of_each_sign_per_cm3": {"900 K": 320000000000000.0}, "fermi_level_above_the_conduction_band_bottom_eV": {"300 K": [0.0, 0.09, 0.28, null], "600 K": [-0.09, 0.05, 0.27, null], "900 K": [-0.2, -0.01, 0.25, null]}, "conductivity_mass_in_electron_masses": {"300 K": [0.15, 0.17, 0.23, null], "600 K": [0.18, 0.19, 0.24, null], "900 K": [0.21, 0.21, 0.25, null]}, "seebeck_mass_in_electron_masses": {"300 K": [0.17, 0.23, 0.31, null], "600 K": [0.23, 0.26, 0.31, null], "900 K": [0.27, 0.28, 0.32, null]}, "highest_power_factor_over_relaxation_time_1e10_W_per_m_K2_s": {"300 K": 2.9, "600 K": 8.7, "900 K": 16}, "doping_at_that_power_factor_per_cm3": {"300 K": 2e+19, "600 K": 4e+19, "900 K": 9e+19}, "seebeck_coefficient_at_that_power_factor_microvolt_per_K": {"300 K": -95, "600 K": -123, "900 K": -128}, "with_a_coefficient_of_at_least_100_microvolt_per_K": {"highest_power_factor_over_relaxation_time_1e10_W_per_m_K2_s": {"300 K": 2.9}, "doping_at_that_power_factor_per_cm3": {"300 K": 2e+19}, "seebeck_coefficient_at_that_power_factor_microvolt_per_K": {"300 K": -102}}, "gap_of_these_bands_eV": 1.81}, "ground_state": {"method": "r²SCAN+rVV10", "program": "dft", "energy_above_hull_meV_per_atom": 18, "magnetic_order": "none"}, "notes_on_the_results": {"notes": ["The bands are r²SCAN's, corrected by a fit to HSE06's own levels at 34 k-points. Near the edges the fit misses a point that is left out of it by about 1 meV, on average.", "The bands have a gap of 1.81 eV, against a gap of 1.38 eV in r²SCAN with spin–orbit coupling.", "Within 0.3 eV of their bottom, the conduction bands have minima at Γ (one valley) and at R (one valley, 0.07 eV higher). Valleys with a barrier of under 15 meV between them count as one.", "The undoped values hang on the gap, and the coefficient above all on the assumption that electrons and holes have the same relaxation time. At 900 K they hold only for a perfect crystal, since a real one's defects can outnumber so few carriers. At 900 K the coefficient can be tens of μV/K off, since the sums count no state over 18 kT from the Fermi level. At 300 and 600 K the gap is too wide for the sums to give them.", "A null Seebeck coefficient at one doping is where the Fermi level would lie over 0.5 eV beyond the gap, which wasn't calculated.", "The highest power factor is sought among the dopings of 10¹⁷ to 10²¹ per cm³ that give the coefficient the carriers' own sign, and leave the Fermi level within 0.5 eV of the gap. At 300 K its coefficient is under 100 μV/K in size, so the carriers' own conduction of heat would leave a poor thermoelectric."], "on_the_method": {"known_error": "In our only tests with gaps over 1 eV in r²SCAN, on three oxides and TiCoSb, whose gaps reach 2.2 eV, it fell short of all 14 measured coefficients, typically by a third."}}, "run_times": {"this_property": ["r²SCAN single point, 2 runs (8 atoms): 5 s (54 k-points) and 8 s (256 k-points) on 4 vCPUs (AMD EPYC 9R45).", "r²SCAN single point with band energies, 2 runs (8 atoms, 54 k-points): 13 s (bands at 10 k-points) and 14 s (bands at 19 k-points) on 4 vCPUs (Intel Xeon Platinum 8488C).", "r²SCAN+SOC single point with band energies, 3 runs (8 atoms, 54 k-points): from 8 s (bands at 19 k-points) to 22 s (bands at 60 k-points) on 16 vCPUs (AMD EPYC), summing to 48 s.", "r²SCAN+SOC single point with band energies, 2 runs (8 atoms, 54 k-points): 19 s (bands at 4 k-points) and 22 s (bands at 8 k-points) on 4 vCPUs (Intel Xeon).", "Gaussian-process model of a hybrid's correction to the bands, 3 runs: 1 to 2 s each on 4 vCPUs (AMD EPYC), summing to 4 s.", "HSE06+SOC single point with band energies, 2 runs (8 atoms, 3×3×3 k-mesh, light settings): 2.9 min (bands at 12 k-points) and 4.0 min (bands at 18 k-points) on 16 vCPUs (AMD EPYC).", "BoltzTraP2, band interpolation and Boltzmann transport (8 atoms, 16 bands, 89 irreducible k-points): 8 s on 4 vCPUs (AMD EPYC).", "BoltzTraP2, band interpolation and search for valleys (8 atoms, 16 bands, 89 irreducible k-points): 5 s on 4 vCPUs (AMD EPYC).", "Together these used 2.2 vCPU-hours."]}}